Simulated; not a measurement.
{"series": "Films of Ta-terminated rock-salt TaN(111) between two crystals of W(110)", "what_changes": "the film's thickness", "about": "These values are gathered from the members' own records, and the series may have further members that aren't given here. A pair of members is compared in the methods that have both. The methods disagree on it if two put it in opposite orders, each by more than any stated margin, and it's otherwise too close to tell if one is within that margin. Signs are counted likewise. A percentage is null where the mean size is within the margin. Agreement between methods doesn't show that they're right.", "quantities": [{"quantity": "the specific resistance at 300 K, in fΩ m²", "methods_and_checks": ["Landauer transmission at zero bias between perfect leads, by plane-wave DFT, with every method on one structure. The value is 1/G − (1/G₁ + 1/G₂)/2, where G₁ and G₂ are the ballistic conductances of the two leads alone. This method missed its lab check. On sharp joins of 27 pairs of elemental metals, the main method differed from the resistances measured in cold, mostly sputtered multilayers by a factor of 1.8 on average, with 16 too high, and several off by over threefold. A magnet counted by a quarter of the sum of its two spins' resistances. Without the 4 pairs that mix most in those samples the mean factor was 1.6. Where two pairs' measurements differ by over 75%, it ordered them rightly 83% of the time. Through a layer of h-BN it was many orders of magnitude under the one measurement, whose transferred sheet may not have been in clean contact. We found no usable measurement for a conducting liner, a residue or a compound's join."], "members": [{"member": "3 atomic planes of Ta-terminated rock-salt TaN(111)", "note": "6:5:6 cells of W:TaN:W, with their closest rows of metal atoms 19° apart and strains of up to 1.3%. Other forms, in r²SCAN: 2.27 (0.00 J/m² higher). These values are for the TaN's ideal Ta face. The lowest form that we found with N moved out from beneath such a face (1 N at the lower face, where each plane has 5 sites) is 0.09 J/m² lower in r²SCAN (1.6% of that interface's work). Its resistance in fΩ m² is 2.4 in r²SCAN, 2.15 in PBEsol and 2.68 in LAK.", "r²SCAN": 2.53, "PBEsol": 2.24, "LAK": 2.92, "PBEsol+SOC": 2.76}, {"member": "7 atomic planes of Ta-terminated rock-salt TaN(111)", "note": "6:5:6 cells of W:TaN:W, with their closest rows of metal atoms 19° apart and strains of up to 1.3%. These values are for the TaN's ideal Ta face. The lowest form that we found with N moved out from beneath such a face (2 N at the lower face and 2 N at the upper face, where each plane has 5 sites) is 0.83 J/m² lower in r²SCAN (7% of the two interfaces' summed works). Its resistance in fΩ m² is 4.09 in r²SCAN, 3.66 in PBEsol and 4.54 in LAK.", "r²SCAN": 2.93, "PBEsol": 2.7, "LAK": 3.22, "PBEsol+SOC": 3.11}, {"member": "11 atomic planes of Ta-terminated rock-salt TaN(111)", "note": "6:5:6 cells of W:TaN:W, with their closest rows of metal atoms 19° apart and strains of up to 1.3%. Other forms, in r²SCAN: 2.9 (0.02 J/m² higher). These values are for the TaN's ideal Ta face. The lowest form that we found with N moved out from beneath such a face (1 N at the lower face and 1 N at the upper face, where each plane has 5 sites) is 0.63 J/m² lower in r²SCAN (6% of the two interfaces' summed works). Its resistance in fΩ m² is 3.05 in r²SCAN, 2.86 in PBEsol and 3.35 in LAK.", "r²SCAN": 3.53, "PBEsol": 3.29, "LAK": 3.84, "PBEsol+SOC": 4.29}], "agreement": {"margin": 0.02, "all methods": {"on_each_member's_sign": {"agree": 3, "disagree": 0}, "on_each_pair's_order": {"agree": 3, "disagree": 0}}, "PBEsol against r²SCAN": {"on_each_member's_sign": {"agree": 3, "disagree": 0}, "on_each_pair's_order": {"agree": 3, "disagree": 0}, "mean_difference": -0.253, "mean_absolute_difference_as_percent_of_the_mean_size": 8.5, "mean_absolute_difference_in_changes_between_members_as_percent_of_their_mean_size": 6.0}, "LAK against r²SCAN": {"on_each_member's_sign": {"agree": 3, "disagree": 0}, "on_each_pair's_order": {"agree": 3, "disagree": 0}, "mean_difference": 0.33, "mean_absolute_difference_as_percent_of_the_mean_size": 11.0, "mean_absolute_difference_in_changes_between_members_as_percent_of_their_mean_size": 10.0}, "PBEsol+SOC against r²SCAN": {"on_each_member's_sign": {"agree": 3, "disagree": 0}, "on_each_pair's_order": {"agree": 3, "disagree": 0}, "mean_difference": 0.39, "mean_absolute_difference_as_percent_of_the_mean_size": 13.0, "mean_absolute_difference_in_changes_between_members_as_percent_of_their_mean_size": 58.0}}}, {"quantity": "the work of adhesion (the least, where several interfaces were parted), in J/m²", "methods_and_checks": ["Plane-wave DFT, at 0 K, with the other methods as single points. Works of adhesion missed our lab check, on 12 similar pairs, nearly all with Cu. Clean cells at 0 K differed from the measurements, most of which were made hot, by 99% of their size on average (10 too high)."], "members": [{"member": "3 atomic planes of Ta-terminated rock-salt TaN(111)", "note": "6:5:6 cells of W:TaN:W, with their closest rows of metal atoms 19° apart and strains of up to 1.3%. These values are for the TaN's ideal Ta face. The lowest form that we found with N moved out from beneath such a face (1 N at the lower face, where each plane has 5 sites) is 0.09 J/m² lower in r²SCAN (1.6% of that interface's work). Parting that form where it has such N takes 5.02 J/m² in r²SCAN, counted to bare TaN that keeps the moved N, and not to the ideal bare face, which mostly lies higher.", "r²SCAN": 5.53, "PBEsol": 5.64, "RPBE": 4.85}, {"member": "7 atomic planes of Ta-terminated rock-salt TaN(111)", "note": "6:5:6 cells of W:TaN:W, with their closest rows of metal atoms 19° apart and strains of up to 1.3%. These values are for the TaN's ideal Ta face. The lowest form that we found with N moved out from beneath such a face (2 N at the lower face and 2 N at the upper face, where each plane has 5 sites) is 0.83 J/m² lower in r²SCAN (7% of the two interfaces' summed works). Parting that form where it has such N takes 4.03 J/m² in r²SCAN, counted to bare TaN that keeps the moved N, and not to the ideal bare face, which mostly lies higher.", "r²SCAN": 5.53, "PBEsol": 5.66, "RPBE": 4.85}, {"member": "11 atomic planes of Ta-terminated rock-salt TaN(111)", "note": "6:5:6 cells of W:TaN:W, with their closest rows of metal atoms 19° apart and strains of up to 1.3%. These values are for the TaN's ideal Ta face. The lowest form that we found with N moved out from beneath such a face (1 N at the lower face and 1 N at the upper face, where each plane has 5 sites) is 0.63 J/m² lower in r²SCAN (6% of the two interfaces' summed works). Parting that form where it has such N takes 4.86 and 4.85 J/m² in r²SCAN, counted to bare TaN that keeps the moved N, and not to the ideal bare face, which mostly lies higher.", "r²SCAN": 5.55, "PBEsol": 5.67, "RPBE": 4.87}], "agreement": {"margin": 0.05, "all methods": {"on_each_member's_sign": {"agree": 3, "disagree": 0}, "on_each_pair's_order": {"agree": 0, "disagree": 0, "too_close_to_tell": 3}}, "PBEsol against r²SCAN": {"on_each_member's_sign": {"agree": 3, "disagree": 0}, "on_each_pair's_order": {"agree": 0, "disagree": 0, "too_close_to_tell": 3}, "mean_difference": 0.12, "mean_absolute_difference_as_percent_of_the_mean_size": 2.2, "mean_absolute_difference_in_changes_between_members_as_percent_of_their_mean_size": null}, "RPBE against r²SCAN": {"on_each_member's_sign": {"agree": 3, "disagree": 0}, "on_each_pair's_order": {"agree": 0, "disagree": 0, "too_close_to_tell": 3}, "mean_difference": -0.68, "mean_absolute_difference_as_percent_of_the_mean_size": 12.3, "mean_absolute_difference_in_changes_between_members_as_percent_of_their_mean_size": null}}}]}